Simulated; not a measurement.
{"formula": "V2RuGa", "space_group": "Immm", "property": "orbital make-up of the electronic states", "method": {"name": "r²SCAN, with Löwdin's projections of the states", "program": "our DFT code", "known_error": "In our tests on 61 crystals, our DFT code and VASP agreed within 0.05 eV on a centre and 1 point on a share nine times in ten, but another choice of orbitals often changes a share by 10 to 60% of itself, and typically moves a centre by 0.1 eV, or by 0.3 for an early metal's d and 0.7 for a metal's p."}, "notes": ["Our DFT code projects the states on free atoms' orbitals, made orthogonal by Löwdin's method, and our own script averages over energy, so counts and shares are approximate.", "A shell's centre is the mean energy of the middle 80% of its filled states, over all its element's atoms, and its marks are the means around their 10% and 90% points. Its count includes its share of the bonds, so a formally empty shell has one too.", "Energies are from the Fermi level, and states are counted down to −12 eV, or −17 for V 3d, Ga 4s and Ga 4p. A shell may have gaps between its marks, so its centre is a mean and needn't be a level. Weight in a distant band can pull a mark far out, and the centre too.", "Densities of states are of both spins, and are converged to about 5%, except beside narrow peaks and in dips. Those at the Fermi level are averaged over about 0.1 eV, so beside a steep edge they take in its tail.", "The rest of the states lies in shells that aren't named, such as most elements' outer s, or in no orbital, as between the atoms. Most metals' empty p shells aren't projected on, so their neighbours' counts and shares take in part of that weight."], "caution": "The crystal's structure or ground state is in some doubt; see the notes after the results.", "structure": {"cell": {"a": 3.064, "b": 4.115, "c": 8.557}, "sites": [["V", "4i", 0, 0, 0.239], ["Ru", "2b", 0, 0.5, 0.5], ["Ga", "2d", 0.5, 0, 0.5]], "relaxed_in": "r²SCAN", "starting_structure": "a calculated one from the Alexandria database"}, "values": {"filled_shells": {"V 3d": {"electrons_per_atom": 3.9, "centre_eV": -1.65, "lower_mark_eV": -4.0, "upper_mark_eV": -0.3}, "Ru 4d": {"electrons_per_atom": 7.4, "centre_eV": -2.96, "lower_mark_eV": -4.7, "upper_mark_eV": -1.0}, "Ga 4s": {"electrons_per_atom": 1.1, "centre_eV": -7.58, "lower_mark_eV": -9.1, "upper_mark_eV": -4.2}, "Ga 4p": {"electrons_per_atom": 2.5, "centre_eV": -3.45, "lower_mark_eV": -6.1, "upper_mark_eV": -1.0}}, "states_at_the_fermi_level_per_eV_per_atom": 0.88, "mean_states_per_eV_per_atom_in_ranges_from_the_fermi_level": {"−1.5 to 0 eV": 1.01, "−0.3 to 0 eV": 0.91, "0 to 0.3 eV": 0.68, "0 to 1.5 eV": 0.63}, "shares_at_the_fermi_level_percent": {"V 3d": 67, "Ru 4d": 22, "Ga 4p": 4, "Ga 4s": 1, "the rest": 6}, "states_at_the_fermi_level_per_eV_per_atom_of_its_element": {"V 3d": 1.18, "Ru 4d": 0.79, "Ga 4s": 0.02, "Ga 4p": 0.14}}, "ground_state": {"method": "r²SCAN", "program": "our DFT code", "energy_above_hull_meV_per_atom": 86, "magnetic_order": "antiferromagnetic"}, "notes_on_the_results": {"notes": ["Within 1.5 eV of the Fermi level the density of states, per eV and atom and averaged over about 0.1 eV, is highest (1.18) at −0.85 eV. Within 1.5 eV of the Fermi level it is lowest (0.45) at +0.35 eV.", "The remaining notes are on the crystal's structure and ground state.", "DFT often gives a metal weak moments that the real one lacks, so this one's may not be real."]}, "run_times": {"this_property": ["Our DFT code, r²SCAN single point with density of states (8 atoms, 432 k-points, 2,688-point k-mesh for the density of states, spin-polarised): 16 s on 16 vCPUs (AMD EPYC)."]}}